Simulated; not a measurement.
{"formula": "AgPO3", "space_group": "P2_1/c", "property": "point defect", "of": {"defect": "interstitial H"}, "method": {"name": "HSE06 supercell at one k-point, with the atoms held where r²SCAN left them after a search in PBEsol, and corrected for its size", "program": "VASP 6.6.1, with our DFT code for the band gap and the permittivities, and pydefect 0.10.1 for the correction", "known_error": "Hydrogen's levels were 0.09 eV from measured ones on average in eight semiconductors, though in wide gaps it came out deep where a shallow state is also seen."}, "notes": ["Charges from +1 to −1 were calculated, in a supercell of 80 atoms whose images lie 10.4 Å apart. There, at one mean-value k-point, away from Γ, VASP relaxed twelve defect structures with PBEsol, and then, with r²SCAN, the best at each charge that the defect held. A relaxation stops, often at its first step in the second functional, once it is predicted to gain under 4 meV more in the first or 8 meV in the second, and that gain is counted. One that runs out of steps may have up to 50 meV left. The size correction (after Kumagai and Oba) uses a static permittivity of 7.1 to 10.5 by axis.", "Only its likeliest places were calculated, so a lower one may have been missed. Only the nearest neighbours are listed, so longer bonds may be left out.", "The remaining notes are on the crystal's structure and ground state.", "A crystal with this formula and space group has been made, but this one began from another, predicted structure, and needn't have the same arrangement of atoms.", "r²SCAN puts Cu's and Ag's filled d levels too high, so such a compound's gap is typically 0.8 to 1.5 eV too narrow, and can close."], "caution": "Some of these results are doubtful; see the notes after them.", "values": {"host_band_gap_eV": 3.82, "stable_charges": [1, -1], "transition_levels": [{"charges": "+1/-1", "above_valence_band_eV": 2.87, "below_conduction_band_eV": 0.96}]}, "structure": {"cell": {"a": 5.825, "b": 4.278, "c": 11.272, "beta": 109.72}, "sites": [["Ag", "4e", 0.1685, 0.139, 0.4222], ["P", "4e", 0.3563, 0.6277, 0.6709], ["O", "4e", 0.1174, 0.4928, 0.6679], ["O", "4e", 0.4335, 0.6309, 0.2868], ["O", "4e", 0.3842, 0.7256, 0.0565]], "relaxed_in": "r²SCAN", "starting_structure": "a calculated one from the Alexandria database"}, "ground_state": {"method": "r²SCAN", "program": "our DFT code", "energy_above_hull_meV_per_atom": 14, "magnetic_order": "none"}, "notes_on_the_results": {"notes": ["VASP then ran HSE06 on three of the defect's structures and on the perfect cell, with the atoms held. Those are the states that were stable in r²SCAN or might become so, and the hybrid hasn't tested any other charge. The valence-band top is the perfect cell's highest level, moved by r²SCAN's step from its k-point to the true top, and the gap of 3.8 eV is HSE06's by our DFT code.", "As the Fermi level rises through the gap, the defect's charge goes from +1 to −1. (+1/−1) lies 2.87 eV above the valence-band top and 0.96 eV below the conduction-band bottom. It takes more than one electron at once (negative U), and there the charge 0 lies 0.86 eV higher by a hydrogen-like estimate.", "Counting from the valence-band top, the study from r²SCAN's energies, in the same gap, has (+1/−1) at 2.69 eV.", "At a charge of +1, it has 1 O at 1.09 Å. At a charge of −1, it has 1 P at 1.39 Å and 1 Ag at 1.99 Å, and one P atom has moved 0.9 Å towards it.", "HSE06 often makes so wide a gap too narrow, by a few tenths of an eV or, in the widest, by over 2 eV, so levels may lie further from one edge or both than is given, and one just inside the true gap may be missed.", "The remaining notes are on the crystal's structure and ground state.", "The crystal's relaxation moved far from the starting structure.", "The crystal lies 14 meV per atom above another structure of this formula, a measured one (COD 2229539) in space group P2_1/c too but with its atoms arranged differently."]}, "run_times": {"this_property": ["Our DFT code, r²SCAN single point (20 atoms, 36 k-points): 13 s on 4 vCPUs (Intel Xeon).", "Our DFT code, r²SCAN single point (20 atoms, 150 k-points): 10 s on 16 vCPUs (Intel Xeon).", "Our DFT code, HSE06 single point (20 atoms, 40 k-points): 70 s on 16 vCPUs (Intel Xeon).", "Our DFT code, r²SCAN single point with band energies (20 atoms, 80 k-points, bands at 4 k-points): 25 s on 4 vCPUs (Intel Xeon).", "Our DFT code, r²SCAN DFPT Γ-point phonons, permittivity and Born charges with their ground state (20 atoms, 60 k-points, further k-points of its own for the field's response): 87 s on 16 vCPUs (Intel Xeon).", "pydefect, finite-size charge corrections, 18 runs: 1 to 3 s each on 4 vCPUs, summing to 26 s.", "Its runs, timed or not, include those on the perfect crystal, and the semilocal search for the defect's structures."]}}